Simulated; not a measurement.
{"formula": "CaCeGeO5", "space_group": "C2/c", "property": "vacancy", "of": {"defect": "Ge vacancy", "charge": 0}, "method": {"name": "r²SCAN supercell, relaxed in a fixed cell", "program": "dft", "known_error": "In 25 pure metals the vacancy's energy was 0.3 eV from the measured one on average and up to 1.1 eV off, and five vacancies other than O's in compounds with a gap were 0.2 to 1.1 eV too low; no alloy or metallic compound was checked, and of magnetic compounds only two oxides, whose O vacancies were 0.3 and 0.9 eV too high."}, "notes": ["Only the neutral defect was calculated, though in a crystal with a gap a charged one may cost less.", "The remaining notes are on the crystal's structure and ground state.", "The gap in r²SCAN is typically 20 to 30% too narrow, by our tests."], "values": {"formation_energy_with_its_atom_put_in_its_element_eV": null, "element_as": null, "change_of_net_moment_muB": null}, "structure": {"cell": {"a": 6.909, "b": 9.438, "c": 7.694, "beta": 110.45}, "sites": [["Ca", "4e", 0, 0.3422, 0.25], ["Ce", "4a", 0, 0, 0], ["Ge", "4e", 0, 0.6785, 0.25], ["O", "4e", 0, 0.0999, 0.25], ["O", "8f", 0.1324, 0.2104, 0.6453], ["O", "8f", 0.1595, 0.4391, 0.9165]], "relaxed_in": "r²SCAN", "starting_structure": "a calculated one from the Alexandria database"}, "ground_state": {"method": "r²SCAN", "program": "dft", "energy_above_hull_meV_per_atom": 103, "magnetic_order": "none"}, "notes_on_the_results": {"notes": ["Its energy isn't settled. Of the 41 atoms over 5.1 Å away, it moves 3 by more than the 0.5 Å that is allowed. The largest such move is Ca's 0.64 Å, so the supercell may be too small for it, or the crystal unstable. The crystal itself has a lower form, into which the defect lets it relax. With the atom put back, the supercell of 80 atoms relaxes to 11 meV per atom under the crystal, or 0.90 eV in all. There Ca has moved furthest, by 0.60 Å, and to within 0.1 Å the space group is P-1. In a supercell of 80 atoms that repeats every 10.6 Å, the calculation gave 8.58 eV for the vacancy, against Ge (space group Fd-3m). The vacancy is set against the supercell relaxed without it, which lies 0.90 eV under the undistorted crystal. A lone vacancy's energy in this crystal may be very different, so nothing here counts as a value. A learned potential (PET-OMat) finds the crystal itself ready to distort, as DFT does, so DFT started from the undistorted crystal. There was no general search for other minima, and one may be lower. Eight further starting structures for DFT had a new bond or two between the vacancy's anions, or one anion moved into the empty site. One of the first kind gave the lowest form. Its lead over the other forms may include the crystal's own gain."]}, "run_times": {"this_property": ["The learned potential PET-OMat, relaxations of a supercell with a vacancy (79 atoms, 1 defect position): 2.4 min on 16 vCPUs (AMD EPYC).", "r²SCAN relaxation in a fixed cell, 10 runs (8 k-points): from 35 s (80 atoms, 7 steps) to 2.5 min (79 atoms, 24 steps) on 16 vCPUs (AMD EPYC), summing to 14 min.", "r²SCAN single point, 20 runs: from 31 s to 2.0 min (both of those: 79 atoms, 8 k-points, spin-polarised) on 16 vCPUs, summing to 19 min.", "r²SCAN single point, 2 runs (16 atoms): 22 s (40 k-points) and 35 s (90 k-points) on 4 vCPUs (Intel Xeon).", "Together these used 9.7 vCPU-hours.", "Its runs, timed or not, include those on the perfect crystal, but not any shared ones behind its element's energy."]}}